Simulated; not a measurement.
{"formula": "AgCr2Te4", "space_group": "Fd-3m", "property": "surface energy and work function", "of": {"face": "(1 0 0)", "terminations": ["half a plane of Ag, with 2 Te at 1.29 Å beneath it as cut", "half a plane of Ag, with 2 Te at 1.29 Å beneath it as cut"]}, "method": {"name": "r²SCAN+rVV10 on a slab", "program": "dft", "known_error": "In our r²SCAN tests on four faces of Fe and Ni, work functions were 0.25 to 1.0 eV too low, and Fe's mean surface energy matched measurement; other magnets' are untested."}, "notes": ["The slab was started in the crystal's magnetic order, and no other was tried at the face.", "The surface stress is rough: in our test on one face of a metal, it went from 0.8 to 1.9 N/m with the mesh and the thickness.", "The moments are sizes, for each element's outermost atoms, however deep those lie. Each is within a sphere whose radius is about 0.4 of its atom's shortest bond, so a change in that bond at the face changes the value by that alone.", "The cut leaves half of one plane on each side, and a face that ends in a whole plane can have very different values.", "The cut breaks 6.1 Cr–Te (2.73 Å) and 3.1 Ag–Te (2.71 Å) bonds per nm², for the two new faces together.", "The slab's two sides end in the same planes, but their atoms may lie differently, so its energy and stress are their means, and any pair of numbers has one for each.", "The slab is bare and stoichiometric. A learned potential (PET-OMat) chose its cut and starting positions, from which r²SCAN+rVV10 relaxed it, with its middle held. A reconstruction may have been missed, and no other thickness was tried.", "The values leave out spin–orbit coupling.", "The remaining notes are on the crystal's structure and ground state.", "r²SCAN+rVV10 can give a metal moments that are too large, or that the real one lacks, and can choose the wrong order."], "structure": {"origin_choice": 2, "cell": {"a": 11.422}, "sites": [["Ag", "8a", 0.125, 0.125, 0.125], ["Cr", "16d", 0.5, 0.5, 0.5], ["Te", "32e", 0.2618, 0.2618, 0.2618]], "relaxed_in": "r²SCAN+rVV10", "starting_structure": "a measured one from the Crystallography Open Database", "slab": {"atoms": 56, "thickness_A": 11.4, "surface_cell": {"a": 8.08, "b": 16.15, "gamma": 90.0}}}, "values": {"mean_surface_energy_J_per_m2": 0.71, "work_function_eV": [5.1, 5.19], "mean_tensile_surface_stress_averaged_over_directions_N_per_m": 0.5, "outer_atoms_move_out_from_slab_middle_A": [{"Ag": -0.35}, {"Ag": -0.6}], "moment_within_spheres_of_topmost_atoms_μB": [{"Cr": 3.09}, {"Cr": 3.09}], "their_moment_within_spheres_in_the_crystal_μB": [{"Cr": 3.11}, {"Cr": 3.11}]}, "ground_state": {"method": "r²SCAN+rVV10", "program": "dft", "energy_above_hull_meV_per_atom": 0, "magnetic_order": "ferromagnetic"}, "notes_on_the_results": {"notes": ["Another cut of this face gives 0.71 J/m², as the mean of its two sides.", "The remaining notes are on the crystal's structure and ground state.", "Spin–orbit coupling takes the ground state's density of states at the Fermi level from 0.37 to 0.29 per eV per atom."]}, "run_times": {"this_property": ["The learned potential PET-OMat, first guess at the structure, which DFT may not use (14 atoms): 11 s on 4 vCPUs (AMD EPYC).", "The learned potential PET-OMat, screening and relaxations of candidate slabs, 4 runs (at most 96 atoms): from 80 s (1 face) to 4.9 min (8 faces) on 16 vCPUs, summing to 9.3 min.", "r²SCAN+rVV10 relaxation in a fixed cell, 6 runs (spin-polarised, cell with vacuum): from 67 s (28 atoms, 25 k-points, 4 steps) to 11 min (42 atoms, 20 k-points, 14 steps) on 16 vCPUs (AMD EPYC), summing to 30 min.", "r²SCAN+rVV10 relaxation in a fixed cell (84 atoms, 12 k-points, spin-polarised, cell with vacuum, 13 steps): 13 min on 32 vCPUs (AMD EPYC).", "r²SCAN+rVV10 single point, 13 runs (spin-polarised): from 59 s (14 atoms, 490 k-points) to 13 min (84 atoms, 20 k-points, cell with vacuum) on 16 vCPUs (AMD EPYC), summing to 40 min.", "Together these used 28 vCPU-hours.", "These runs were for 7 cuts of its faces together."]}}